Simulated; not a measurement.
{"formula": "ZrPdCuAl", "space_group": "P-6m2", "property": "electric field gradients and quadrupole couplings", "method": {"name": "r²SCAN", "program": "our DFT code", "known_error": "In our tests on 74 crystals, 83 quadrupole couplings of various elements lay typically 10% from the measured ones, and within 25% four times in five, though small ones can be far off."}, "notes": ["The gradients are for atoms at rest. Vzz is the tensor's principal value of largest size. A coupling is the size of eQVzz/h, for the isotope's tabulated quadrupole moment Q (Stone, IAEA, INDC(NDS)-0833, 2021). A site's number counts its element's sites in the structure's order.", "The gradient at Pd is what is left of large parts that cancel. In our repeats of gradients over 0.3 × 10²¹ V/m² that passed our other checks, our DFT code's and VASP's sizes differed by over a quarter at 3 of 36 sites of Pd and 12 of 55 of Pt.", "At Zr1, Zr2, Pd and Al, a coarser mesh of k-points may change the gradient by up to a quarter, or by 0.04 × 10²¹ V/m² where it is small."], "structure": {"cell": {"a": 4.252, "c": 8.306}, "sites": [["Zr", "1a", 0, 0, 0], ["Zr", "1d", "1/3", "2/3", 0.5], ["Pd", "2g", 0, 0, 0.33], ["Cu", "2h", "1/3", "2/3", 0.1595], ["Al", "2i", "2/3", "1/3", 0.2334]], "relaxed_in": "r²SCAN", "starting_structure": "a calculated one from the Open Quantum Materials Database"}, "values": {"sites": {"Zr1": {"Vzz_1e21_V_per_m2": -9.08, "asymmetry": 0.0, "isotope": "91Zr", "quadrupole_coupling_size_MHz": 38.6, "highest_NQR_line_MHz": 11.6}, "Zr2": {"Vzz_1e21_V_per_m2": -3.16, "asymmetry": 0.0, "isotope": "91Zr", "quadrupole_coupling_size_MHz": 13.4, "highest_NQR_line_MHz": 4.03}, "Pd": {"Vzz_1e21_V_per_m2": -3.13, "asymmetry": 0.0, "isotope": "105Pd", "quadrupole_coupling_size_MHz": 49.9, "highest_NQR_line_MHz": 15.0}, "Cu": {"Vzz_1e21_V_per_m2": 0.88, "asymmetry": 0.0, "Vzz_axis": "along c (along its bonds to Cu and Zr)", "isotope": "63Cu", "quadrupole_coupling_size_MHz": 4.71, "highest_NQR_line_MHz": 2.35}, "Al": {"Vzz_1e21_V_per_m2": 3.51, "asymmetry": 0.0, "isotope": "27Al", "quadrupole_coupling_size_MHz": 12.4, "highest_NQR_line_MHz": 3.73}}}, "ground_state": {"method": "r²SCAN", "program": "our DFT code", "energy_above_hull_meV_per_atom": 22, "magnetic_order": "none"}, "notes_on_the_results": {"notes": ["By Löwdin's projections, Cu's d orbitals hold 9.66 electrons, and dxy + dx²−y² − (dxz + dyz)/2 − dz² is 0.00, with z along the axis of Vzz. These counts move charge from anions to cations, so they compare only between sites with like neighbours, and to about 0.03 electron. A positive imbalance makes Vzz more positive, but uneven p orbitals, which aren't counted, often outweigh it."]}, "run_times": {"this_property": ["Our DFT code, r²SCAN single point with electric field gradients (8 atoms, 3,610 k-points): 20 s on 16 vCPUs (AMD EPYC).", "Our DFT code, r²SCAN single point with electric field gradients (8 atoms, 1,800 k-points): 29 s on 4 vCPUs (AMD EPYC).", "Our DFT code, r²SCAN single point (8 atoms, 864 k-points): 32 s on 4 vCPUs (AMD EPYC).", "Together these used 9.4 vCPU-minutes."]}}